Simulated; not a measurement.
{"formula": "ZnFe2(AsO4)2(OH)2", "space_group": "P2_1/c", "property": "surface energy and band edges", "of": {"face": "(0 1 0)", "termination": "OH (out of FeAsO3H), with O at 0.55 Å, FeAsO2 (out of FeAsO3H) at 1.93 Å, O at 2.48 Å, Zn at 2.91 Å, O at 3.34 Å and FeAsO3H at 3.86 Å beneath it as cut"}, "method": {"name": "r²SCAN+U (U = 2.5 eV on Fe) on a slab, with HSE06 for the band edges that are marked so", "program": "dft", "known_error": "Magnets with a gap are untested, and on ten faces of other crystals ionisation energies were on average 0.8 eV too low in r²SCAN and 0.4 eV off in HSE06, and up to 1.7 and 1.1 too low. No slab in those tests had a U."}, "notes": ["The slab was started in the crystal's magnetic order, and no other was tried at the face.", "The band edges are the crystal's own, and leave out the face's states in the gap.", "The moments are sizes, for each element's outermost atoms, however deep those lie. Each is within a sphere whose radius is about 0.4 of its atom's shortest bond, so a change in that bond at the face changes the value by that alone.", "The cut isn't flat, but goes round some atoms.", "The cut breaks 8.1 Fe–O (2.06 to 2.13 Å) and 8.1 Zn–O (2.13 to 2.16 Å) bonds per nm², besides 4.1 H···O (1.96 Å) hydrogen bonds, for the two new faces together.", "With a U, the d or f electrons at a face may have several states, and no other was sought.", "The slab is bare and stoichiometric. A learned potential (PET-OMat) chose its cut and starting positions, from which r²SCAN+U relaxed it, with its middle held. A reconstruction may have been missed.", "The remaining notes are on the crystal's structure and ground state.", "In our tests on oxides, the gap in r²SCAN with a U missed measured ones by 0.5 eV on average, and was about as often too wide as too narrow.", "r²SCAN+U can choose the wrong magnetic order, or give one to a crystal that really has none."], "values": {"surface_energy_J_per_m2": 1.12, "ionisation_energy_eV": 10.11, "electron_affinity_eV": 7.15, "ionisation_energy_hse06_eV": 11.13, "electron_affinity_hse06_eV": 6.98, "gap_at_face_eV": 1.26, "filled_surface_states_above_valence_top_eV": 1.7, "tensile_surface_stress_averaged_over_directions_N_per_m": 0.9, "outer_atoms_move_out_from_slab_middle_A": {"H": 0.39, "O": 0.06}, "moment_within_spheres_of_topmost_atoms_μB": {"Fe": 3.7}, "their_moment_within_spheres_in_the_crystal_μB": {"Fe": 3.96}}, "structure": {"cell": {"a": 6.67, "b": 7.648, "c": 9.798, "beta": 131.22}, "sites": [["Zn", "2a", 0, 0, 0], ["Fe", "4e", 0.4664, 0.1351, 0.738], ["H", "4e", 0.3834, 0.1227, 0.0417], ["As", "4e", 0.1064, 0.6244, 0.8652], ["O", "4e", 0.2062, 0.6158, 0.7453], ["O", "4e", 0.2123, 0.0561, 0.4925], ["O", "4e", 0.2293, 0.1346, 0.7893], ["O", "4e", 0.2236, 0.6911, 0.4917], ["O", "4e", 0.3868, 0.1167, 0.1431]], "relaxed_in": "r²SCAN+U (U = 2.5 eV on Fe)", "starting_structure": "a measured one from the Crystallography Open Database", "slab": {"atoms": 204, "thickness_A": 22.9, "surface_cell": {"a": 9.8, "b": 10.08, "gamma": 95.7}}}, "ground_state": {"method": "r²SCAN+U", "program": "dft", "energy_above_hull_meV_per_atom": 0, "magnetic_order": "antiferromagnetic"}, "notes_on_the_results": {"notes": ["Another cut of this face gives 0.92 J/m²."]}, "run_times": {"this_property": ["The learned potential PET-OMat, first guess at the structure, which DFT may not use (68 atoms): 12 s on 4 vCPUs (Intel Xeon).", "The learned potential PET-OMat, screening and relaxations of candidate slabs, 6 runs: from 11 s (at most 96 atoms) to 17 min (at most 200 atoms, 6 faces) on 16 vCPUs, summing to 35 min.", "r²SCAN+U relaxation in a fixed cell, 10 runs (spin-polarised, cell with vacuum): from 3.5 min (136 atoms, 6 k-points, 6 steps) to 19 min (204 atoms, 4 k-points, 14 steps) on 16 vCPUs (Intel Xeon), summing to 1.7 h.", "r²SCAN+U single point, 18 runs (spin-polarised): from 34 s (136 atoms, 1 k-point, cell with vacuum) to 6.4 min (204 atoms, 4 k-points, cell with vacuum) on 16 vCPUs (Intel Xeon), summing to 54 min.", "r²SCAN+U single point with band energies, 6 runs (spin-polarised): from 18 s (68 atoms, 12 k-points, bands at 1 k-point) to 24 min (204 atoms, 6 k-points, bands at 14 k-points, cell with vacuum) on 16 vCPUs (Intel Xeon), summing to 1.8 h.", "HSE06 single point with band energies (68 atoms, 8 k-points, bands at 1 k-point, spin-polarised): 77 s on 32 vCPUs (Intel Xeon).", "HSE06 single point, 5 runs (136 atoms, spin-polarised, cell with vacuum): from 3.9 min (1 k-point) to 31 min (4 k-points) on 16 vCPUs (Intel Xeon), summing to 61 min.", "Together these used 98 vCPU-hours.", "These runs were for 5 cuts of its faces together."]}}